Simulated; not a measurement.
{"formula": "SrBi2Ta2O9", "space_group": "I4/mmm", "property": "core-level shift in X-ray photoemission", "of": {"line": "Sr 3d", "reference": "strontium, in space group 225"}, "method": {"name": "r²SCAN without spin–orbit coupling, with a core electron taken out of one atom in a supercell of 126 atoms, and the valence electrons relaxed (ΔSCF). Our own script subtracts the reference crystal's result", "program": "VASP 6.6.1, with our DFT code and pydefect 0.10.1 for a charged supercell's images", "known_error": "In our tests on 16 lines of oxides with a gap, 11 shifts were 0.4 to 1.5 eV above the measured ones, by 1.1 on average, and the others, which were Ti's and those of the narrow-gap Bi₂O₂Se, were up to 0.8 below them."}, "notes": ["The hole leaves the supercell charged. The screening part includes a correction of +0.32 eV for its periodic images, with the electrons' permittivity of 5.2 to 5.6 that our DFT code gives in r²SCAN.", "Counted from the valence band's top, as the known error's measurements of such crystals are too, a shift tells as much of that top as of the atom's charge. Counted from the Fermi level, as most spectra are, the line would lie higher by up to that top's real distance from the conduction band. The top is r²SCAN's, whose error differs between kinds of state, so a small shift between two crystals with unlike tops may be the functional's.", "A positive shift is a higher binding energy than the reference's. The initial-state part is from the level's depth in the ground state, and the screening part is positive where the hole is screened less well than in the reference. Satellites, vibrations and surfaces are left out.", "The level's depth is from the crystal's own cell, and the screening part from two runs of the supercell with the same settings, with the hole and without. There the hole's atom is a species of its own, and the others may have softer PAW files.", "The reference was calculated at its measured structure.", "The remaining notes are on the crystal's structure and ground state.", "A real form can lie above another if it is made at high pressure or temperature. DFT can also misrank two forms, as r²SCAN puts rutile above anatase, and hcp Co above bcc.", "With spin–orbit coupling a gap in r²SCAN is usually too narrow, so it needn't be nearer the real one than the gap without."], "structure": {"cell": {"a": 3.905, "c": 24.673}, "sites": [["Sr", "2a", 0, 0, 0], ["Bi", "4e", 0, 0, 0.2005], ["Ta", "4e", 0, 0, 0.4138], ["O", "2b", 0, 0, 0.5], ["O", "4d", 0, 0.5, 0.25], ["O", "4e", 0, 0, 0.3377], ["O", "8g", 0, 0.5, 0.0774]], "relaxed_in": "r²SCAN", "starting_structure": "a calculated one from the Materials Project"}, "values": {"binding_energy_from_the_valence_band_top_eV": 131.24, "binding_energy_shift_eV": -2.96, "initial_state_part_eV": -4.53, "screening_part_eV": 1.57, "counted_from": "the valence band's top", "reference_counted_from": "the Fermi level"}, "ground_state": {"method": "r²SCAN", "program": "our DFT code", "energy_above_hull_meV_per_atom": 21, "magnetic_order": "none"}, "notes_on_the_results": {"notes": ["The remaining notes are on the crystal's structure and ground state.", "The crystal lies 21 meV per atom above another structure of this formula, a measured one (COD 1525918) in space group Cmc2_1.", "Without spin–orbit coupling, a wide gap in r²SCAN of an oxide of Bi is typically within about 10% of the measured edge of absorption."]}, "run_times": {"this_property": ["Our DFT code, r²SCAN DFPT permittivity and Born charges with their ground state (14 atoms, 128 k-points, further k-points of its own for the field's response): 11 s on 16 vCPUs (AMD EPYC).", "pydefect, image-charge correction: 2 s on 4 vCPUs (AMD EPYC).", "Its runs, timed or not, include those on its reference."]}}